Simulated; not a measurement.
{"material": "amorphous SiO₂/largely crystalline HfO₂ with an oxide layer of 75% Ba and 25% Ag", "family": "dipole layers between amorphous silica and largely crystalline hafnia", "design": {"dopant": "Ba", "codopant": "Ag", "share": 25}, "added_cations_1e14_per_cm2": {"Ag": 1.81, "Ba": 5.44}, "method": "Learned potentials made this structure. NEP89 quenched the two films, and PET-MAD relaxed them, and then, with every mass set to 25 u, melted the middle of the stack at 5000 K, held it at 3200 K for 4.5 ps, cooled it to 1400 K in 9 ps and then to 100 K, and relaxed it. r²SCAN at 500 eV (PAW, Γ point, dipole correction) then relaxed it for up to 12 steps, towards 0.12 eV/Å. Atoms tagged 0 stayed where the potentials put them, and those tagged 2 moved as one body. The undoped stacks' and crystalline oxides' values were calculated beforehand in the DFT code, with the same PAW files. A threshold shift is the vacuum step of a blank, which is the same stack with a layer of HfO₂, less this stack's.", "check_against_measurements": "This method missed its check: for six elements, differences between mean shifts were 0.32 V off, where 0.25 was allowed and predicting no change gives 0.44. That supports a large change's direction, and not its size. The other quantities are unchecked. No measured shift was compared for Ag. No measured shift was compared for Ba.", "limits": "There is no silicon channel, gate metal or fixed charge, and the layer was put at the interface by hand. The potentials have no explicit long-range electrostatics. PET-MAD's energies favour large dipoles more than r²SCAN's do, so it probably exaggerates differences between layers. The slab's free faces can set its gap. The melt's height is fixed by an assumed volume for each oxide, which the added thickness mostly repeats.", "note": "This is one small glass. Its step scatters from glass to glass by 0.6 to 1.2 V, depending on the layer, so only the mean of many is a prediction. A state's shares are as the DFT code divides it among the atoms, and another division would give other shares.", "zero_of_the_shifts": "The blank only adds HfO₂ to HfO₂, which should shift nothing, yet its vacuum step lies 0.26 ± 0.05 V from that of the stack with no layer, for an unknown cause. So the zero of these shifts is unsure by about that much, and those from the blank were mostly more negative than the measured ones.", "threshold_shift_of_all_cells_V": {"mean": -1.365, "standard_error": 0.095, "cells": 126, "mean_from_the_stack_with_no_layer": -1.102}, "r2SCAN": {"vacuum_step_hafnia_less_silica_eV": -0.046, "slab_gap_eV": 2.834, "highest_filled_state_shares": {"Si": 0.0, "O": 0.55, "Hf": 0.02, "Ba": 0.01, "Ag": 0.42}, "lowest_empty_state_shares": {"Si": 0.03, "O": 0.43, "Hf": 0.05, "Ba": 0.09, "Ag": 0.41}, "threshold_shift_V": -1.482, "largest_force_left_eV_per_angstrom": 0.162, "dopants": {"Ag": {"effective_coordination_number": 2.72, "oxygen_bond_angstrom": 2.235, "share_of_its_oxygens_on_Si": 0.2, "share_of_its_oxygens_on_Hf": 0.8}, "Ba": {"effective_coordination_number": 5.05, "oxygen_bond_angstrom": 2.629, "share_of_its_oxygens_on_Si": 0.5, "share_of_its_oxygens_on_Hf": 0.61}}, "Si_O_Si_bridges": 43, "oxygens_on_one_Si": 10, "O_O_bonds": 0}, "structure_from_the_learned_potentials": {"cell_angstrom": [10.5, 10.5, 29.0], "elements": "Si O O O O O O O O O Si O Si O O Si Si Si O O O O Si O O O O O Si O O Si O O O Si Si O O O O O O O O Si O Si O O Si Si Si O Si Si Si Si O O Si O O Si O O O Si O O Si O O O Hf Hf Hf O O Hf Hf O O O O Hf O O O Hf O O Hf O O O Hf O O Hf Hf Hf O Hf O O O O Hf O Hf O O O Hf Hf O O O O Hf O Hf O Hf O O O O Hf O O O O O O O Hf O O O O Hf Hf Ba Ba O Ag O Ag O Ba Ba O O O Ba O Ba", "tags": "101111111000101100001001001001001111110001001000101111111000110011000111211211111111222211121212121221211221222221112122212122121222112111211222111111111111111", "positions_angstrom": [[2.656, 6.889, 16.678], [1.604, 3.578, 8.422], [8.851, 1.542, 9.727], [2.425, 2.51, 10.681], [7.622, 5.534, 12.007], [8.152, 9.646, 9.586], [7.165, 0.078, 12.01], [6.007, 4.534, 9.801], [5.708, 9.162, 10.324], [5.848, 6.997, 8.785], [1.526, 3.075, 6.889], [8.261, 9.441, 5.158], [9.532, 2.129, 11.135], [1.726, 1.472, 6.824], [9.968, 6.578, 11.653], [0.724, 7.519, 11.384], [8.939, 3.014, 5.804], [4.393, 4.19, 6.831], [9.164, 0.213, 7.281], [5.529, 4.785, 5.773], [4.353, 0.826, 10.321], [5.599, 0.946, 5.987], [9.341, 0.075, 5.664], [0.57, 8.965, 12.156], [7.541, 5.536, 7.343], [2.897, 3.779, 6.226], [3.225, 3.246, 14.842], [0.413, 10.182, 5.402], [8.28, 0.438, 8.602], [2.094, 6.945, 12.089], [4.138, 5.215, 8.064], [7.196, 8.347, 5.79], [10.476, 3.293, 10.528], [7.796, 8.085, 11.634], [0.973, 10.4, 9.943], [0.984, 10.41, 11.558], [1.636, 9.116, 9.192], [5.654, 3.926, 13.865], [1.435, 9.415, 7.642], [3.192, 10.084, 5.754], [8.231, 4.339, 5.101], [10.445, 1.029, 11.998], [5.116, 2.912, 7.527], [6.744, 0.899, 8.317], [8.381, 6.638, 9.547], [7.1, 5.345, 5.783], [7.702, 2.66, 6.828], [7.386, 6.855, 8.286], [3.146, 8.994, 9.776], [7.171, 6.848, 5.103], [1.439, 3.581, 9.992], [5.065, 5.674, 9.327], [3.356, 1.466, 11.421], [8.626, 2.708, 12.272], [4.495, 9.867, 9.568], [8.394, 6.648, 11.168], [7.218, 9.411, 10.92], [1.708, 10.411, 6.385], [7.702, 8.119, 7.32], [9.097, 1.572, 5.013], [4.106, 3.556, 13.581], [3.364, 4.722, 12.668], [4.488, 10.1, 7.983], [6.295, 1.896, 7.125], [0.899, 7.8, 9.788], [2.493, 0.256, 12.076], [5.653, 8.899, 5.808], [4.717, 10.113, 6.374], [10.487, 3.394, 6.315], [1.841, 5.034, 10.515], [2.955, 5.696, 11.451], [4.146, 6.259, 10.57], [4.618, 5.992, 23.987], [1.083, 6.004, 20.357], [5.149, 6.055, 18.589], [6.057, 9.495, 22.46], [10.467, 2.488, 18.141], [5.993, 7.815, 18.286], [3.524, 5.939, 19.746], [7.367, 0.656, 19.86], [2.306, 7.678, 19.9], [3.49, 2.567, 19.469], [9.08, 0.967, 18.69], [8.604, 6.121, 19.776], [2.176, 5.994, 23.936], [0.807, 2.494, 22.455], [9.869, 9.494, 23.987], [4.942, 0.745, 22.169], [6.184, 6.056, 20.376], [5.13, 9.661, 17.664], [8.707, 9.533, 20.324], [10.191, 7.744, 22.172], [2.012, 9.966, 16.638], [4.943, 7.743, 22.174], [3.453, 9.418, 19.344], [10.192, 4.245, 22.171], [10.021, 9.698, 18.78], [2.176, 2.494, 23.928], [6.234, 0.662, 18.198], [8.723, 4.242, 23.564], [6.06, 2.494, 22.465], [7.559, 4.38, 19.834], [9.869, 5.993, 23.987], [7.582, 7.866, 19.839], [3.674, 0.498, 17.211], [4.942, 4.243, 22.173], [2.218, 0.742, 21.973], [1.249, 0.706, 18.316], [0.808, 5.995, 22.461], [2.177, 9.498, 23.934], [3.47, 4.241, 23.561], [7.428, 2.496, 23.943], [7.47, 4.239, 21.98], [1.294, 4.074, 18.087], [2.193, 4.237, 19.834], [6.8, 5.627, 13.829], [7.47, 0.749, 21.98], [5.559, 7.034, 13.835], [7.469, 7.744, 21.979], [4.618, 9.493, 23.984], [3.47, 0.742, 23.559], [1.029, 2.472, 20.294], [6.057, 5.992, 22.463], [1.71, 6.413, 15.49], [3.472, 7.742, 23.562], [7.427, 9.497, 23.934], [6.196, 9.518, 20.348], [2.22, 4.245, 21.975], [0.98, 9.297, 20.231], [8.722, 7.743, 23.563], [9.871, 2.492, 23.984], [10.191, 0.743, 22.169], [1.74, 7.342, 17.986], [8.159, 5.927, 15.205], [4.618, 2.491, 23.987], [0.071, 9.488, 16.812], [10.338, 2.411, 16.19], [2.589, 0.839, 19.799], [7.428, 5.995, 23.936], [1.776, 10.379, 14.823], [6.287, 4.512, 18.234], [2.22, 7.743, 21.978], [0.807, 9.494, 22.459], [8.723, 0.743, 23.564], [9.736, 0.368, 14.79], [4.781, 2.745, 17.014], [6.664, 2.509, 20.353], [6.587, 10.029, 13.944], [4.205, 2.219, 12.563], [7.297, 7.828, 15.861], [9.006, 3.683, 18.691], [0.852, 4.207, 14.643], [6.47, 2.67, 11.144], [3.355, 8.384, 16.381], [8.721, 8.262, 18.179], [5.951, 9.582, 15.848], [3.58, 8.56, 13.766], [3.864, 5.86, 17.025], [9.827, 6.057, 17.516]]}, "structure_after_r2SCAN": {"cell_angstrom": [10.5, 10.5, 29.0], "elements": "Si O O O O O O O O O Si O Si O O Si Si Si O O O O Si O O O O O Si O O Si O O O Si Si O O O O O O O O Si O Si O O Si Si Si O Si Si Si Si O O Si O O Si O O O Si O O Si O O O Hf Hf Hf O O Hf Hf O O O O Hf O O O Hf O O Hf O O O Hf O O Hf Hf Hf O Hf O O O O Hf O Hf O O O Hf Hf O O O O Hf O Hf O Hf O O O O Hf O O O O O O O Hf O O O O Hf Hf Ba Ba O Ag O Ag O Ba Ba O O O Ba O Ba", "tags": "101111111000101100001001001001001111110001001000101111111000110011000111211211111111222211121212121221211221222221112122212122121222112111211222111111111111111", "positions_angstrom": [[1.629, 7.454, 16.478], [1.604, 3.578, 8.422], [8.85, 1.636, 9.598], [2.355, 2.56, 10.692], [7.494, 5.611, 11.962], [8.158, 9.721, 9.673], [7.05, 0.118, 12.089], [6.124, 4.524, 9.644], [5.696, 9.211, 10.303], [5.848, 6.997, 8.785], [1.526, 3.075, 6.889], [8.261, 9.441, 5.158], [9.469, 2.223, 11.011], [1.726, 1.472, 6.824], [9.91, 6.608, 11.651], [0.655, 7.55, 11.348], [8.939, 3.014, 5.804], [4.393, 4.19, 6.831], [9.164, 0.213, 7.281], [5.529, 4.785, 5.773], [4.257, 0.832, 10.343], [5.599, 0.946, 5.987], [9.341, 0.075, 5.664], [0.489, 9.001, 12.111], [7.541, 5.536, 7.343], [2.897, 3.779, 6.226], [3.186, 3.343, 14.888], [0.413, 10.182, 5.402], [8.28, 0.438, 8.602], [2.057, 7.014, 11.996], [4.138, 5.215, 8.064], [7.196, 8.347, 5.79], [10.424, 3.411, 10.491], [7.75, 8.134, 11.665], [0.976, 10.432, 9.915], [0.878, 10.459, 11.53], [1.613, 9.125, 9.193], [5.49, 4.116, 13.675], [1.435, 9.415, 7.642], [3.192, 10.084, 5.754], [8.231, 4.339, 5.101], [10.302, 1.07, 11.848], [5.116, 2.912, 7.527], [6.744, 0.899, 8.317], [8.377, 6.696, 9.547], [7.1, 5.345, 5.783], [7.702, 2.66, 6.828], [7.386, 6.855, 8.286], [3.125, 8.972, 9.766], [7.171, 6.848, 5.103], [1.406, 3.653, 9.986], [5.1, 5.645, 9.31], [3.256, 1.491, 11.437], [8.531, 2.742, 12.16], [4.454, 9.881, 9.575], [8.342, 6.696, 11.172], [7.164, 9.469, 10.973], [1.708, 10.411, 6.385], [7.702, 8.119, 7.32], [9.097, 1.572, 5.013], [3.963, 3.616, 13.553], [3.099, 4.695, 12.659], [4.488, 10.1, 7.983], [6.295, 1.896, 7.125], [0.82, 7.832, 9.752], [2.37, 0.303, 12.092], [5.653, 8.899, 5.808], [4.717, 10.113, 6.374], [10.487, 3.394, 6.315], [1.829, 5.123, 10.417], [2.909, 5.733, 11.442], [4.212, 6.104, 10.612], [3.684, 6.323, 23.719], [0.154, 6.292, 20.105], [4.227, 6.426, 18.316], [5.123, 9.826, 22.192], [9.544, 2.847, 17.962], [5.143, 8.142, 18.035], [2.596, 6.245, 19.447], [6.517, 0.961, 19.61], [1.359, 7.992, 19.661], [2.616, 2.941, 19.363], [8.187, 1.298, 18.43], [7.72, 6.469, 19.544], [1.243, 6.325, 23.668], [-0.127, 2.825, 22.187], [8.935, 9.825, 23.719], [4.008, 1.076, 21.901], [5.26, 6.401, 20.105], [4.146, 9.912, 17.58], [7.837, 9.851, 20.028], [9.257, 8.075, 21.904], [1.086, 10.691, 16.344], [4.01, 8.074, 21.906], [2.618, 9.579, 19.197], [9.259, 4.576, 21.903], [9.154, 10.027, 18.448], [1.243, 2.825, 23.66], [5.484, 0.79, 17.882], [7.789, 4.573, 23.296], [5.126, 2.825, 22.197], [6.65, 4.762, 19.594], [8.935, 6.324, 23.719], [6.713, 8.194, 19.574], [2.721, 0.931, 17.476], [4.009, 4.574, 21.905], [1.284, 1.072, 21.705], [0.294, 1.096, 18.116], [-0.126, 6.326, 22.193], [1.243, 9.828, 23.666], [2.537, 4.572, 23.293], [6.494, 2.827, 23.675], [6.537, 4.57, 21.712], [0.481, 4.379, 17.769], [1.287, 4.575, 19.593], [6.338, 5.974, 13.582], [6.536, 1.08, 21.712], [4.934, 7.204, 13.328], [6.536, 8.074, 21.711], [3.684, 9.824, 23.716], [2.537, 1.073, 23.291], [0.089, 2.844, 20.014], [5.123, 6.323, 22.195], [0.845, 6.906, 15.213], [2.538, 8.073, 23.294], [6.493, 9.828, 23.666], [5.292, 9.853, 20.061], [1.287, 4.576, 21.707], [0.07, 9.642, 19.947], [7.788, 8.074, 23.295], [8.937, 2.823, 23.716], [9.257, 1.074, 21.901], [0.68, 7.669, 17.786], [7.368, 6.444, 15.122], [3.684, 2.822, 23.719], [-0.74, 9.966, 16.446], [9.507, 2.775, 16.019], [1.737, 1.172, 19.497], [6.494, 6.326, 23.668], [1.001, 11.348, 14.588], [5.462, 4.984, 17.925], [1.286, 8.074, 21.71], [-0.126, 9.825, 22.191], [7.789, 1.074, 23.296], [8.943, 0.973, 14.294], [4.326, 2.901, 17.15], [5.744, 2.837, 19.988], [5.918, 10.217, 13.867], [4.091, 2.235, 12.598], [6.525, 8.353, 15.816], [8.085, 4.052, 18.449], [0.824, 4.3, 15.011], [6.34, 2.764, 11.169], [2.25, 8.995, 16.283], [7.862, 8.588, 17.874], [4.758, 9.853, 15.605], [3.077, 8.706, 13.85], [2.961, 6.545, 16.736], [8.925, 6.334, 17.206]]}, "run_times": ["melt and quench of 2 cells with the learned potential PET-MAD, 64 runs (159 atoms): 2,078 to 5,082 s each on 4 vCPUs (AMD EPYC, Intel Xeon).", "r²SCAN relaxation, 126 runs (159 atoms): 127 to 819 s each on 16 vCPUs (AMD EPYC, Intel Xeon).", "HSE06 single point, 4 runs (159 atoms): 568 to 1,014 s each on 16 vCPUs (AMD EPYC, Intel Xeon)."]}